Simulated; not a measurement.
{"material": "amorphous SiO₂/largely crystalline HfO₂ with an oxide layer of 75% Pm and 25% Pb", "family": "dipole layers between amorphous silica and largely crystalline hafnia", "design": {"dopant": "Pm", "codopant": "Pb", "share": 25}, "added_cations_1e14_per_cm2": {"Pb": 1.81, "Pm": 5.44}, "method": "Learned potentials made this structure. NEP89 quenched the two films, and PET-MAD relaxed them, and then, with every mass set to 25 u, melted the middle of the stack at 5000 K, held it at 3200 K for 4.5 ps, cooled it to 1400 K in 9 ps and then to 100 K, and relaxed it. r²SCAN in our DFT code at 500 eV (PAW, Γ point, dipole correction) then relaxed it for up to 12 steps, towards 0.12 eV/Å. Atoms tagged 0 stayed where the potentials put them, and those tagged 2 moved as one body. The undoped stacks' and crystalline oxides' values were calculated beforehand in our DFT code, with the same PAW files. A threshold shift is the vacuum step of a blank, which is the same stack with a layer of HfO₂, less this stack's. The learned potential is poor for open 4f shells, so it melted La in place of Pm, and only the DFT relaxation tells the two apart. There Pm is trivalent, with its 4f electrons held in the core, so their levels are left out of the gap.", "check_against_measurements": "This method missed its check: for six elements, differences between mean shifts were 0.32 V off, where 0.25 was allowed and predicting no change gives 0.44. That supports a large change's direction, and not its size. The other quantities are unchecked. No measured shift was compared for Pb. No measured shift was compared for Pm.", "limits": "There is no silicon channel, gate metal or fixed charge, and the layer was put at the interface by hand. The potentials have no explicit long-range electrostatics. PET-MAD's energies favour large dipoles more than r²SCAN's do, so it probably exaggerates differences between layers. The slab's free faces can set its gap. The melt's height is fixed by an assumed volume for each oxide, which the added thickness mostly repeats.", "note": "This is one small glass. Its step scatters from glass to glass by 0.6 to 1.2 V, depending on the layer, so only the mean of many is a prediction. A state's shares are as our DFT code divides it among the atoms, and another division would give other shares.", "caution": "Some of these results are doubtful; see the notes after them.", "zero_of_the_shifts": "The blank only adds HfO₂ to HfO₂, which should shift nothing, yet its vacuum step lies 0.26 ± 0.05 V from that of the stack with no layer, for an unknown cause. So the zero of these shifts is unsure by about that much, and those from the blank were mostly more negative than the measured ones.", "threshold_shift_of_all_cells_V": {"mean": -0.621, "standard_error": 0.069, "cells": 128, "mean_from_the_stack_with_no_layer": -0.356}, "r2SCAN": {"vacuum_step_hafnia_less_silica_eV": -1.5, "slab_gap_eV": 3.776, "highest_filled_state_shares": {"O": 0.79, "Si": 0.02, "Hf": 0.0, "Pm": 0.02, "Pb": 0.17}, "lowest_empty_state_shares": {"O": 0.4, "Si": 0.0, "Hf": 0.6, "Pm": 0.0, "Pb": 0.0}, "threshold_shift_V": 0.953, "largest_force_left_eV_per_angstrom": 0.105, "dopants": {"Pb": {"effective_coordination_number": 2.33, "oxygen_bond_angstrom": 2.217, "share_of_its_oxygens_on_Si": 0.8, "share_of_its_oxygens_on_Hf": 0.0}, "Pm": {"effective_coordination_number": 5.1, "oxygen_bond_angstrom": 2.331, "share_of_its_oxygens_on_Si": 0.54, "share_of_its_oxygens_on_Hf": 0.54}}, "Si_O_Si_bridges": 40, "oxygens_on_one_Si": 16, "O_O_bonds": 0}, "structure_from_the_learned_potentials": {"cell_angstrom": [10.5, 10.5, 30.0], "elements": "O O Si Si O O O O O Si O O O Si Si Si O O Si O Si O O Si O Si O Si O O O O O O O Si Si O Si O Si Si Si O O O Si Si O Si O O O O Si O O Si O O O O O O Si O O O O O Si O Hf O O O O Hf Hf Hf O O O O O Hf O Hf O Hf O O O O Hf Hf O O Hf O O O Hf Hf Hf O O O O Hf O O Hf O O Hf Hf O O O O O O O O Hf O Hf O O O O Hf O O O Hf Hf O Hf O O Hf O Pm Pm O O O O O O Pb O Pb Pm O O Pm Pm O Pm O", "tags": "0101110001010011111010110011101101100000001000010100000110111011010100112212122211112121211122221212111212221122211211221221111211121221222112121111111111111111111", "positions_angstrom": [[4.548, 9.423, 6.526], [9.834, 3.463, 9.609], [1.286, 8.733, 9.135], [0.791, 2.726, 9.911], [3.486, 2.002, 13.901], [3.831, 2.092, 11.274], [8.358, 1.677, 8.696], [8.595, 7.397, 7.99], [8.01, 4.345, 7.802], [8.37, 8.497, 12.004], [7.079, 8.586, 6.037], [0.639, 1.936, 11.295], [4.397, 6.359, 8.913], [4.321, 5.8, 7.417], [7.72, 3.808, 15.329], [5.355, 7.941, 12.941], [9.16, 0.054, 17.592], [8.54, 4.416, 12.265], [9.374, 5.677, 11.797], [0.946, 1.65, 8.678], [9.361, 7.337, 9.422], [2.76, 8.645, 8.448], [5.958, 1.332, 9.947], [3.846, 2.972, 12.664], [8.089, 6.135, 5.81], [7.242, 4.876, 6.457], [8.777, 8.534, 10.395], [4.668, 2.397, 9.887], [5.138, 8.361, 14.507], [6.336, 0.711, 5.554], [6.75, 8.31, 12.241], [2.608, 6.46, 11.098], [6.229, 2.314, 7.594], [10.152, 8.886, 15.895], [2.794, 4.229, 12.492], [0.662, 1.818, 7.068], [0.393, 9.435, 6.46], [3.767, 2.085, 8.528], [6.037, 2.273, 5.996], [2.039, 2.406, 6.492], [8.977, 3.139, 8.265], [6.831, 1.205, 8.594], [2.576, 7.976, 11.735], [0.237, 0.528, 6.162], [6.647, 10.227, 7.973], [4.456, 2.57, 5.855], [3.451, 2.866, 7.111], [0.042, 9.68, 17.263], [1.895, 8.942, 6.019], [1.922, 5.015, 11.354], [9.952, 2.892, 6.983], [6.951, 3.549, 5.485], [3.434, 4.455, 7.393], [9.718, 8.455, 5.867], [8.378, 7.651, 6.402], [5.237, 3.857, 9.934], [1.813, 4.0, 10.066], [3.227, 8.516, 6.874], [4.168, 8.429, 11.922], [0.454, 5.305, 11.972], [3.84, 5.204, 18.624], [3.613, 6.975, 6.546], [5.335, 3.632, 12.937], [5.198, 6.29, 12.989], [6.135, 9.835, 6.476], [9.001, 5.979, 10.218], [0.512, 7.299, 9.312], [9.067, 7.107, 12.575], [0.296, 9.447, 8.074], [5.799, 5.492, 6.85], [5.484, 4.945, 13.916], [1.74, 9.026, 10.715], [1.479, 0.158, 22.986], [5.314, 8.912, 22.506], [9.087, 6.065, 18.973], [0.11, 0.161, 24.458], [0.829, 7.2, 20.807], [9.316, 1.907, 24.086], [1.478, 7.158, 22.984], [9.316, 8.906, 24.088], [3.989, 2.228, 18.36], [9.276, 0.518, 20.263], [6.048, 9.026, 18.793], [6.516, 3.659, 20.798], [5.359, 7.161, 24.465], [7.383, 7.258, 18.995], [8.17, 0.157, 24.514], [5.111, 5.378, 20.365], [2.59, 1.908, 22.702], [0.012, 5.323, 20.315], [4.005, 3.581, 20.661], [4.344, 4.865, 15.035], [0.111, 7.16, 24.459], [8.17, 3.658, 24.513], [4.063, 8.906, 24.09], [6.727, 7.158, 22.991], [9.5, 3.516, 19.99], [0.063, 5.413, 22.501], [5.619, 8.869, 16.548], [7.838, 1.908, 22.702], [4.008, 0.345, 20.282], [8.55, 8.653, 19.9], [5.313, 1.932, 20.336], [1.478, 3.658, 22.985], [4.75, 8.903, 20.418], [8.17, 7.157, 24.515], [5.359, 0.16, 24.463], [7.839, 5.409, 22.702], [6.654, 3.26, 16.449], [2.883, 0.355, 18.457], [7.841, 8.907, 22.702], [5.359, 3.66, 24.465], [4.062, 5.407, 24.091], [0.306, 8.548, 18.426], [1.344, 3.703, 20.9], [4.063, 1.906, 24.092], [7.709, 10.469, 19.189], [6.381, 7.186, 20.832], [0.064, 8.912, 22.502], [5.312, 5.412, 22.507], [3.878, 7.034, 20.377], [0.11, 3.659, 24.457], [2.918, 3.658, 24.513], [6.497, 0.142, 20.888], [6.682, 1.653, 18.811], [0.175, 1.917, 20.422], [6.383, 5.539, 18.811], [6.728, 0.157, 22.991], [4.202, 10.364, 17.009], [1.487, 1.982, 18.912], [7.392, 7.776, 17.022], [2.918, 0.157, 24.513], [2.786, 6.955, 18.401], [0.063, 1.912, 22.5], [2.592, 8.908, 22.698], [1.225, 0.075, 20.831], [9.315, 5.408, 24.087], [6.727, 3.658, 22.991], [5.312, 1.913, 22.507], [2.673, 3.654, 19.21], [3.057, 8.904, 19.077], [2.917, 7.157, 24.512], [10.476, 9.011, 20.403], [2.591, 5.408, 22.7], [7.763, 3.761, 18.487], [8.95, 2.212, 12.241], [6.516, 0.028, 15.829], [6.986, 5.022, 14.503], [4.152, 7.481, 16.991], [1.618, 6.667, 16.682], [10.338, 1.357, 13.876], [7.996, 2.502, 14.412], [1.65, 0.553, 12.982], [1.337, 5.278, 18.869], [5.938, 5.826, 10.261], [8.716, 0.151, 15.007], [8.745, 9.872, 12.726], [8.909, 4.485, 16.222], [4.937, 1.84, 15.97], [9.846, 6.639, 16.648], [1.98, 7.961, 13.219], [3.061, 6.786, 14.957], [1.378, 0.039, 17.132]]}, "structure_after_r2SCAN": {"cell_angstrom": [10.5, 10.5, 30.0], "elements": "O O Si Si O O O O O Si O O O Si Si Si O O Si O Si O O Si O Si O Si O O O O O O O Si Si O Si O Si Si Si O O O Si Si O Si O O O O Si O O Si O O O O O O Si O O O O O Si O Hf O O O O Hf Hf Hf O O O O O Hf O Hf O Hf O O O O Hf Hf O O Hf O O O Hf Hf Hf O O O O Hf O O Hf O O Hf Hf O O O O O O O O Hf O Hf O O O O Hf O O O Hf Hf O Hf O O Hf O Pm Pm O O O O O O Pb O Pb Pm O O Pm Pm O Pm O", "tags": "0101110001010011111010110011101101100000001000010100000110111011010100112212122211112121211122221212111212221122211211221221111211121221222112121111111111111111111", "positions_angstrom": [[4.548, 9.423, 6.526], [9.804, 3.446, 9.622], [1.286, 8.733, 9.135], [0.763, 2.707, 9.919], [3.204, 2.025, 13.844], [3.737, 2.05, 11.226], [8.358, 1.677, 8.696], [8.595, 7.397, 7.99], [8.01, 4.345, 7.802], [8.253, 8.473, 11.944], [7.079, 8.586, 6.037], [0.594, 1.943, 11.313], [4.397, 6.359, 8.913], [4.321, 5.8, 7.417], [7.503, 3.796, 15.09], [5.198, 7.862, 12.735], [8.648, 0.032, 17.223], [8.545, 4.399, 12.232], [9.334, 5.684, 11.771], [0.946, 1.65, 8.678], [9.362, 7.338, 9.414], [2.76, 8.645, 8.448], [5.953, 1.333, 9.947], [3.668, 2.938, 12.597], [8.089, 6.135, 5.81], [7.242, 4.876, 6.457], [8.752, 8.532, 10.367], [4.645, 2.377, 9.895], [4.856, 8.29, 14.262], [6.336, 0.711, 5.554], [6.641, 8.185, 12.12], [2.535, 6.475, 10.971], [6.229, 2.314, 7.594], [9.542, 8.823, 15.528], [2.702, 4.253, 12.418], [0.662, 1.818, 7.068], [0.393, 9.435, 6.46], [3.767, 2.085, 8.528], [6.037, 2.273, 5.996], [2.039, 2.406, 6.492], [8.977, 3.139, 8.265], [6.831, 1.205, 8.594], [2.522, 7.983, 11.615], [0.237, 0.528, 6.162], [6.647, 10.227, 7.973], [4.456, 2.57, 5.855], [3.451, 2.866, 7.111], [-0.511, 9.614, 16.866], [1.895, 8.942, 6.019], [1.854, 5.044, 11.272], [9.952, 2.892, 6.983], [6.951, 3.549, 5.485], [3.434, 4.455, 7.393], [9.718, 8.455, 5.867], [8.378, 7.651, 6.402], [5.207, 3.839, 9.973], [1.758, 4.002, 10.015], [3.227, 8.516, 6.874], [4.102, 8.433, 11.682], [0.421, 5.366, 11.951], [3.171, 5.365, 18.208], [3.613, 6.975, 6.546], [5.162, 3.533, 12.928], [5.002, 6.214, 12.757], [6.135, 9.835, 6.476], [8.998, 5.972, 10.187], [0.512, 7.299, 9.312], [8.99, 7.112, 12.541], [0.296, 9.447, 8.074], [5.799, 5.492, 6.85], [5.298, 4.934, 13.769], [1.673, 9.084, 10.687], [0.815, 0.285, 22.539], [4.65, 9.039, 22.06], [8.441, 6.142, 18.586], [-0.554, 0.289, 24.012], [0.219, 7.306, 20.397], [8.652, 2.034, 23.64], [0.814, 7.285, 22.538], [8.652, 9.033, 23.642], [3.413, 2.392, 17.918], [8.654, 0.643, 19.843], [5.464, 9.152, 18.391], [5.884, 3.8, 20.349], [4.695, 7.288, 24.018], [6.778, 7.363, 18.574], [7.506, 0.284, 24.068], [4.458, 5.522, 19.915], [1.927, 2.035, 22.256], [-0.619, 5.425, 19.885], [3.365, 3.712, 20.204], [4.186, 4.898, 14.913], [-0.553, 7.288, 24.013], [7.506, 3.785, 24.066], [3.399, 9.034, 23.643], [6.063, 7.285, 22.544], [8.88, 3.615, 19.564], [-0.601, 5.541, 22.055], [5.119, 9.002, 16.195], [7.175, 2.035, 22.256], [3.394, 0.495, 19.833], [7.96, 8.764, 19.476], [4.692, 2.072, 19.88], [0.814, 3.785, 22.539], [4.127, 9.041, 19.982], [7.506, 7.284, 24.069], [4.695, 0.287, 24.017], [7.175, 5.536, 22.255], [6.369, 3.266, 16.135], [2.305, 0.484, 17.996], [7.177, 9.034, 22.256], [4.695, 3.787, 24.018], [3.399, 5.534, 23.644], [-0.228, 8.464, 18.017], [0.723, 3.826, 20.441], [3.4, 2.034, 23.645], [7.107, 10.591, 18.758], [5.739, 7.315, 20.401], [-0.6, 9.039, 22.056], [4.649, 5.54, 22.061], [3.241, 7.18, 19.953], [-0.554, 3.786, 24.011], [2.254, 3.786, 24.066], [5.87, 0.271, 20.444], [6.11, 1.806, 18.392], [-0.434, 2.028, 19.962], [5.74, 5.663, 18.371], [6.064, 0.284, 22.545], [3.668, 10.513, 16.616], [0.881, 2.095, 18.444], [6.845, 7.887, 16.649], [2.254, 0.285, 24.067], [2.135, 7.135, 17.995], [-0.601, 2.04, 22.054], [1.928, 9.035, 22.252], [0.6, 0.195, 20.391], [8.651, 5.535, 23.641], [6.063, 3.785, 22.544], [4.648, 2.04, 22.06], [2.042, 3.793, 18.74], [2.422, 9.066, 18.685], [2.254, 7.285, 24.066], [9.871, 9.117, 19.973], [1.927, 5.535, 22.254], [7.14, 3.937, 18.175], [8.942, 2.228, 12.165], [6.066, 0.169, 15.57], [6.826, 5.052, 14.272], [3.592, 7.664, 16.68], [1.149, 6.703, 16.209], [10.092, 1.311, 13.84], [7.812, 2.496, 14.184], [1.42, 0.452, 13.096], [0.644, 5.415, 18.39], [6.008, 5.795, 10.168], [8.255, 0.218, 14.779], [8.48, 9.894, 12.639], [8.616, 4.474, 16.067], [4.564, 1.974, 15.796], [9.428, 6.614, 16.402], [1.942, 7.96, 13.097], [2.82, 6.7, 14.748], [0.808, -0.006, 16.732]]}, "notes_on_the_results": {"known_limit": "Where our DFT code holds a lanthanide's 4f shell in the core, it uses pslibrary's PAW files with an added f projector. That projector was set by agreement with VASP, so a repeat in VASP isn't wholly independent. "}, "run_times": ["melt and quench of 2 cells with the learned potential PET-MAD, 64 runs (163 atoms): 2,333 to 4,987 s each on 4 vCPUs (AMD EPYC, Intel Xeon).", "r²SCAN relaxation in our DFT code, 128 runs (163 atoms): 156 to 1,598 s each on 16 vCPUs (AMD EPYC, Intel Xeon).", "HSE06 single point in our DFT code, 4 runs (163 atoms): 1,265 to 1,348 s each on 16 vCPUs (AMD EPYC, Intel Xeon)."]}